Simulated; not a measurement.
{"subject": "a clean grain boundary", "material": "SnO2 (rutile)", "boundary": "Σ5 (310)[001] symmetric tilt boundary", "method": "Plane-wave PAW DFT in our DFT code, at 0 K, without vibrations or spin–orbit coupling. The cell is a periodic bicrystal of 120 atoms, with two equivalent boundaries about 15 Å apart. r²SCAN relaxed its atoms (to 0.01 eV/Å, from a shaken start in place of the program's test for saddles) and its third vector, with the other two held at r²SCAN's bulk lattice. The boundary's energy is the bicrystal's excess over the perfect crystal, on the same k-points in the plane. The work of separation is the energy to part one boundary into two faces in the same repeat, so it has no plastic work and no larger reconstruction. The faces are as the cut leaves them, and may keep part of the boundary. r²SCAN relaxed the faces on a coarser mesh, and their energy is on the bicrystal's. The values in HSE06 and PBEsol are single points on r²SCAN's structures, scaled evenly to each method's own bulk volume. The bicrystal's mesh has 10 k-points (6 in HSE06), a Gaussian smearing of 0.01 eV is extrapolated to none, and the smooth cutoff's middle is 540 eV in r²SCAN, 510 eV in HSE06 and 510 eV in PBEsol. The search for lower electronic states was on for these energies.", "search": "Potentials only proposed the structures. 1,388 trials, many with annealing, varied the grains' slide and the boundary's number of atoms, in repeats of up to 2 coincidence cells, at the crystal's own composition. Most ran on the learned potential NEP89, and the learned potential PET-MAD ranked the best. The first two searches, which were independent, ended on the same energy. No other form came close on the potential, and r²SCAN relaxed this one. The cut is the weakest that the potential found among 57 flat and wavy ones, with the two weakest compared in r²SCAN.", "lab_check": "Too few measurements could be compared to pass or fail our energies of oxides' boundaries. The mean error of r²SCAN was 0.83 J/m² for 2 loosely measured polycrystals, MgO and Al₂O₃ (45% of their size). Two or three ordered boundaries stood for each.", "our_tests": "These are of samples from all our crystals. Of 62 boundaries searched again, about three times as long and from other seeds, 4 fell by 3 to 5% in energy and no other by over 1%. In 30, grains 1.7 times as thick changed the energy by 1.3% on average (at most 6.5%), and the excess volume by 0.03 Å (10% of its mean). Relaxing 13 again, with no symmetry and the program's own tolerances and test for saddles, left 12 within 0.5%, while one grain of the other transformed. On six, VASP's r²SCAN was within 3% of our DFT code's in the work of separation, and in the energy within 4%, or 0.003 J/m² for a twin of 0.02.", "doubts": ["Its work of separation is an upper bound, as a larger repeat or a further search may find a weaker cut."], "geometry": {"relation": "The upper grain is the lower one turned by 180° about the boundary's normal.", "disorientation_deg": 36.9, "lower_grain's_directions": {"x": "[001]", "y": "[1-30]"}, "r²SCAN_lattice_constants_A": [4.76, 4.76, 3.201], "in_series": ["symmetric tilt about [001], at 36.9° (the tilt angle, which is 0° on (100))", "twins by 180° about the boundary's normal"]}, "boundary_energy_J_m2": {"r²SCAN": 1.164, "HSE06": 1.179, "PBEsol": 1.016}, "work_of_separation_J_m2": {"r²SCAN": 1.94, "HSE06": 1.65, "PBEsol": 1.68}, "agreement": "The methods agree on the sign of the boundary's energy, and span 14% of r²SCAN's value. The methods agree on the sign of the work of separation, and span 15% of r²SCAN's value.", "r²SCAN_plain_faces": {"about": "r²SCAN relaxed the perfect crystal's slab, 14 Å thick or more and in its smallest repeat, at the flat cut on this plane that the potential found weakest. Where the grains' planes differ, it's the mean of their two slabs. Those faces may be polar, and then lie far above the reconstructed ones that a real crystal would have. The work to those faces is the work of that cleaving less the boundary's energy.", "work_of_cleaving_the_perfect_crystal_J_m2": 4.27, "work_of_separation_to_those_faces_J_m2": 3.1}, "r²SCAN_form": {"about": "A bond joins unlike atoms within 2.58 Å, so any between like atoms go uncounted. An atom is disturbed if its nearest shells, of twelve or more atoms, lie, as a root mean square, over a tenth of the shortest bond from their places in either grain. A hole's radius is the distance from its middle to the nearest nucleus. Counts are for one boundary.", "excess_volume_A3_per_A2": 0.09, "repeat_in_coincidence_cells": 1, "repeat's_area_A2": 48.2, "the_boundary's_plane_is": "no mirror or glide plane", "disturbed_atoms_per_nm2": 49.8, "net_bonds_missing_per_nm2": 0.0, "bonds_cut_in_separation_per_nm2": 12.5, "shortest_distances_A": {"bicrystal": {"O–O": 2.58, "O–Sn": 1.99, "Sn–Sn": 3.2}, "bulk": {"O–O": 2.61, "O–Sn": 2.06, "Sn–Sn": 3.2}}, "roomiest_hole's_radius_A": {"bicrystal": 2.28, "bulk": 1.9}}, "r²SCAN_sites": {"about": "The 12 most disturbed of the boundary's unlike sites, and then the bulk's.", "columns": ["element", "height_over_the_boundary_A", "in_each_repeat", "bonds", "shortest_bond_A", "mean_bond_A", "voronoi_volume_A3", "bader_charge_e"], "rows": [["O", 0.33, 2, 3, 1.99, 2.14, 15.1, -1.28], ["O", 0.96, 2, 3, 2.01, 2.08, 12.8, -1.31], ["O", 1.0, 2, 3, 2.02, 2.1, 15.1, -1.28], ["O", 1.31, 2, 3, 2.04, 2.08, 12.6, -1.3], ["Sn", 0.02, 2, 6, 2.01, 2.08, 9.4, 2.58], ["Sn", 1.64, 2, 6, 1.99, 2.08, 9.2, 2.58], ["O", 1.72, 2, 3, 2.05, 2.08, 14.5, -1.3], ["Sn", 1.64, 2, 6, 2.04, 2.08, 9.3, 2.59], ["O", 2.15, 2, 3, 2.06, 2.06, 13.6, -1.3], ["Sn", 2.98, 2, 6, 2.05, 2.07, 9.1, 2.61], ["O", 2.83, 2, 3, 2.0, 2.05, 13.1, -1.3], ["O", 2.46, 2, 3, 2.04, 2.05, 13.5, -1.3], ["Sn", "bulk", null, 6, 2.06, 2.06, 9.0, 2.63], ["O", "bulk", null, 3, 2.06, 2.06, 13.6, -1.31]]}, "band_edges_eV": {"about": "The bicrystal's levels are of its sampled k-points alone, which can miss their extremes by tenths of an eV, and a level within about 0.05 eV of an edge can't be told from it. The grains' edges are the perfect crystal's, aligned by the potentials at the atoms in their middles, and where the grains differ, the edge nearer to midgap is taken, and their offset alone narrows the cell's gap. A level beyond its edge, or a gap wider than the crystal's, comes from that sampling or the thin grains, and means only that no level was found in the gap there.", "r²SCAN": {"gap": 1.68, "the_perfect_crystal's_gap": 1.78, "highest_filled_level_over_the_valence_edge": 0.0, "lowest_empty_level_over_the_conduction_edge": -0.09}, "HSE06": {"gap": 2.81, "the_perfect_crystal's_gap": 2.93, "highest_filled_level_over_the_valence_edge": 0.01, "lowest_empty_level_over_the_conduction_edge": -0.1}, "PBEsol": {"gap": 0.88, "the_perfect_crystal's_gap": 0.92, "highest_filled_level_over_the_valence_edge": -0.01, "lowest_empty_level_over_the_conduction_edge": -0.04}}, "r²SCAN_structure": {"about": "The relaxed bicrystal, in Cartesian Å. One boundary lies at z = 15.13, and the other at about -2.", "cell": [[3.201, 0.0, 0.0], [0.0, 15.051, 0.0], [-1.22, 6.026, 30.274]], "atoms": ["Sn 3.13 12.74 0.12", "Sn 1.47 5.25 0.12", "O 0.09 1.19 0.22", "O 1.54 13.93 0.63", "O 1.59 7.12 0.95", "O 3.13 4.78 1.31", "Sn 0.01 8.30 1.47", "Sn 1.64 0.75 1.47", "O -0.01 11.93 2.00", "O 1.62 9.47 2.05", "O 1.60 2.59 2.42", "O 0.02 15.24 2.67", "Sn 0.00 3.74 3.08", "Sn 1.60 11.28 3.09", "O 0.00 7.39 3.34", "O 1.59 4.91 3.66", "O 1.60 13.13 4.00", "O 0.00 10.66 4.24", "Sn 1.60 6.79 4.51", "Sn 0.00 14.32 4.53", "O 0.00 2.82 4.90", "O 1.60 15.48 5.12", "O 1.60 8.60 5.49", "O 0.00 6.20 5.68", "Sn 1.60 2.25 6.08", "Sn 0.00 9.76 6.09", "O 0.00 13.40 6.38", "O 1.60 10.94 6.65", "O 1.60 4.11 6.96", "O 0.00 1.65 7.23", "Sn 0.00 5.29 7.53", "Sn 1.60 12.80 7.54", "O 0.00 8.85 7.93", "O 1.60 6.45 8.13", "O 1.60 14.62 8.50", "O 0.00 12.23 8.72", "Sn 0.00 15.78 9.09", "Sn 1.60 8.26 9.11", "O 0.00 4.40 9.38", "O 1.60 1.92 9.62", "O 1.61 10.14 9.96", "O 0.00 7.66 10.27", "Sn 1.60 3.77 10.52", "Sn 0.00 11.31 10.54", "O -0.02 14.86 10.95", "O 1.60 12.46 11.20", "O 1.58 5.58 11.56", "O 0.01 3.12 11.62", "Sn 1.56 14.30 12.14", "Sn -0.01 6.75 12.14", "O 0.07 10.27 12.31", "O 1.61 7.93 12.67", "O 1.66 16.17 12.98", "O -0.09 13.86 13.40", "Sn 1.73 9.80 13.50", "Sn 0.07 17.36 13.50", "O 1.61 3.60 13.82", "O -0.20 6.03 14.13", "O 1.37 11.74 14.17", "O 0.33 9.26 14.81", "Sn -0.32 12.68 15.11", "Sn 1.31 5.16 15.15", "O 0.66 16.79 15.46", "O -0.38 4.21 16.09", "O 1.19 13.56 16.13", "O -0.62 11.13 16.44", "Sn 0.92 9.84 16.76", "Sn 2.46 17.33 16.77", "O 1.08 6.33 16.85", "O -0.67 8.65 17.28", "O -0.62 15.46 17.59", "O 0.92 17.80 17.96", "Sn -0.57 6.77 18.11", "Sn 1.00 14.28 18.11", "O 0.98 10.65 18.65", "O -0.59 13.11 18.69", "O -0.61 4.94 19.07", "O 1.01 7.33 19.30", "Sn 0.99 18.84 19.73", "Sn -0.61 11.30 19.74", "O 0.99 15.20 19.98", "O -0.62 17.67 20.31", "O -0.61 9.44 20.64", "O 0.99 11.94 20.88", "Sn -0.61 15.79 21.15", "Sn 0.99 8.25 21.16", "O 0.99 4.71 21.56", "O -0.61 7.09 21.75", "O -0.61 13.99 22.14", "O 0.99 16.36 22.33", "Sn 0.99 12.83 22.74", "Sn -0.61 5.29 22.74", "O 0.99 9.14 23.02", "O -0.61 11.64 23.25", "O -0.60 18.45 23.58", "O 0.99 5.88 23.91", "Sn -0.61 9.77 24.15", "Sn 0.99 17.29 24.16", "O 0.97 13.75 24.59", "O -0.61 16.14 24.83", "O -0.63 7.97 25.20", "O 1.00 10.43 25.25", "Sn 0.98 6.80 25.78", "Sn -0.65 14.31 25.78", "O 1.06 18.33 25.93", "O -0.60 5.62 26.30", "O -0.55 12.43 26.61", "O 0.90 14.75 27.04", "Sn -0.48 18.80 27.12", "Sn 1.06 11.24 27.13", "O -0.60 9.95 27.45", "O 0.79 7.52 27.76", "O -0.84 16.86 27.81", "O 1.32 19.34 28.43", "Sn 0.67 15.92 28.75", "Sn -0.90 8.39 28.78", "O 1.65 11.82 29.09", "O 0.61 9.34 29.72", "O -1.02 15.05 29.77", "O 0.37 17.48 30.08"]}, "run_times": ["search for the boundary's low forms, on the learned potential NEP89 (in LAMMPS) and the learned potential PET-MAD, 2 runs: 1,371 to 1,410 s each on 16 vCPUs (AMD EPYC, Intel Xeon).", "r²SCAN relaxation of the bulk, in our DFT code (6 atoms): 7 s on 16 vCPUs (AMD EPYC).", "r²SCAN relaxation of one form of the boundary, with single points of it and of the perfect crystal, in our DFT code (120 atoms): 108 s on 16 vCPUs (Intel Xeon).", "r²SCAN single points of the bicrystal and the perfect crystal, in our DFT code (120 atoms): 386 s on 16 vCPUs (Intel Xeon).", "search for the weakest cut, on the learned potential PET-MAD (120 atoms): 101 s on 16 vCPUs (AMD EPYC).", "r²SCAN relaxation and single point of the cleaved cell, in our DFT code, 3 runs (60 to 120 atoms): 347 to 904 s each on 16 vCPUs (AMD EPYC, Intel Xeon).", "HSE06 relaxation of the bulk, in our DFT code (6 atoms): 44 s on 16 vCPUs (AMD EPYC).", "HSE06 single points of the bicrystal and the perfect crystal, in our DFT code (120 atoms): 63 s on one H100.", "HSE06 single point of the cleaved cell, in our DFT code (120 atoms): 67 s on one H100.", "PBEsol relaxation of the bulk, in our DFT code (6 atoms): 8 s on 16 vCPUs (AMD EPYC).", "PBEsol single points of the bicrystal and the perfect crystal, in our DFT code (120 atoms): 164 s on 16 vCPUs (AMD EPYC).", "PBEsol single point of the cleaved cell, in our DFT code (120 atoms): 227 s on 16 vCPUs (AMD EPYC).", "search for the perfect crystal's weakest flat cut, on the learned potential PET-MAD (60 atoms): 79 s on 8 vCPUs (AMD EPYC)."]}